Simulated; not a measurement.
{"formula": "CsBiGeS4", "space_group": "P2_1/c", "property": "an insulator's quasiparticle gap, as photoemission measures it", "method": {"name": "G₀W₀, starting from the crystal as relaxed in r²SCAN+rVV10", "program": "dft", "settings": {"start": "r²SCAN"}, "as_run": ["G₀W₀ from r²SCAN, by the DFT code, on the structure that r²SCAN+rVV10 relaxed in the DFT code, with the screening's full dependence on frequency and without spin–orbit coupling or phonons."], "by_quantity": ["band gap, least direct gap: G₀W₀ from r²SCAN"], "in_general": "One step of many-body perturbation theory corrects a starting functional's band edges for screened exchange and correlation. Excitons, phonons and spin–orbit coupling, which usually lower absorption edges, are left out. Started from r²SCAN it averaged 0.1 eV above 24 simple solids' measured gaps, and started from HSE06 0.3, scattering by 0.2. From r²SCAN, shallow filled d levels left gaps too narrow, by 1.4 eV in CuCl and 0.5 in ZnO, probably partly because our basis is incomplete. The DFT code calculates the quasiparticle levels. Our own scripts extrapolate them in plane waves and k-points, interpolate the corrections onto the crystal's denser bands, and for heavy atoms may estimate spin–orbit coupling from its effect in r²SCAN."}, "notes": ["G₀W₀ from r²SCAN, by the DFT code, on the structure that r²SCAN+rVV10 relaxed in the DFT code, with the screening's full dependence on frequency and without spin–orbit coupling or phonons."], "caution": "Some of these results are doubtful; see the notes after them.", "values": {"band_gap_by_G₀W₀_from_r²SCAN_in_eV": 3.04, "least_direct_gap_by_G₀W₀_from_r²SCAN_in_eV": 3.19, "excess_of_the_least_direct_gap_over_the_band_gap_by_G₀W₀_from_r²SCAN_in_eV": 0.15}, "structure": {"cell": {"a": 6.543, "b": 6.847, "c": 18.995, "beta": 111.41}, "sites": [["Cs", "4e", 0.2103, 0.2523, 0.4667], ["Bi", "4e", 0.3166, 0.7054, 0.2766], ["Ge", "4e", 0.1228, 0.2267, 0.6621], ["S", "4e", 0.1471, 0.1689, 0.7806], ["S", "4e", 0.2267, 0.7547, 0.4096], ["S", "4e", 0.3127, 0.5157, 0.1402], ["S", "4e", 0.3007, 0.008, 0.1496]], "relaxed_in": "r²SCAN+rVV10", "starting_structure": "a measured one from the Crystallography Open Database"}, "notes_on_the_results": {"notes": ["Band gap by G₀W₀: 3.04 eV, indirect, from a point near k = (0.19, 0.22, 0.17) to the zone-boundary point k = (0.5, 0, −1). The least direct gap is 3.19 eV, at the zone-boundary point k = (0.5, 0, −1). Here k is in the reciprocal axes of the conventional cell.", "In r²SCAN without rVV10, G₀W₀'s two edge states lie 2.13 eV apart. With bare exact exchange in place of r²SCAN's exchange and correlation they would lie 8.0 eV apart, so screening takes back 5.0 eV. The quasiparticles' weights Z are 0.75 at the top and 0.79 at the bottom.", "Convergence: 9 k-points, with the screening and the empty bands cut off at 100 eV, give an unconverged 2.94 eV. Extrapolating the mesh, from 4 and 9 points, changes that by +0.02 eV. Extrapolating the basis, by runs with harder PAW files and cutoffs of up to 260 eV on a coarser mesh, and by a remainder that is fitted to higher cutoffs in small cells, changes it by +0.08 eV. An edge lies between the mesh's points, where the correction is interpolated. The numerical error is about ±0.06 eV, mostly from the basis.", "Spin–orbit coupling narrows r²SCAN's gap by 0.37 eV, and with its effect on each edge G₀W₀ would give about 2.67 eV."], "on_the_method": {"caveats": ["An edge lies between the mesh's points, where the correction is interpolated. The numerical error is about ±0.06 eV, mostly from the basis."], "uncertainty_of_the_calculation": {"band gap": "0.06 eV"}}}, "run_times": {"this_calculation": ["G₀W₀@r²SCAN quasiparticle energies with their ground state, 3 runs (28 atoms): from 43 s (4 k-points, 1,923 bands, 100 eV screening cutoff) to 1.8 min (2 k-points, 2,076 bands, 105 eV screening cutoff) on 16 vCPUs (AMD EPYC), summing to 3.2 min.", "G₀W₀@r²SCAN quasiparticle energies with their ground state, 3 runs (28 atoms): from 24 s (9 k-points, 1,923 bands, 100 eV screening cutoff) to 4.6 min (2 k-points, 7,683 bands, 260 eV screening cutoff) on 60 vCPUs (AMD EPYC), summing to 6.3 min.", "r²SCAN+rVV10 single point with band energies, 2 runs (28 atoms, 12 k-points): 5 s (bands at 2 k-points) and 6 s (bands at 4 k-points) on 16 vCPUs (AMD EPYC).", "r²SCAN single point (28 atoms, 12 k-points): 18 s on 4 vCPUs (Intel Xeon).", "r²SCAN single point (28 atoms, 60 k-points): 11 s on 16 vCPUs (AMD EPYC).", "r²SCAN single point with band energies, 2 runs (28 atoms, 12 k-points): 23 s (bands at 27 k-points) and 27 s (bands at 58 k-points) on 16 vCPUs.", "r²SCAN single point with band energies (28 atoms, 12 k-points, bands at 2 k-points): 21 s on 4 vCPUs (Intel Xeon).", "r²SCAN+SOC single point with band energies (28 atoms, 12 k-points, with a search for the band edges over many further k-points): 59 s on 16 vCPUs (AMD EPYC).", "Together these used 7.8 vCPU-hours."]}}